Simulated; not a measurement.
{"material": "amorphous SiO₂/largely crystalline HfO₂ with an oxide layer of Ca, at 3.6×10¹⁴ cations/cm²", "family": "thinner and thicker dipole layers between amorphous silica and largely crystalline hafnia", "design": {"dopant": "Ca", "codopant": null, "share": 50, "cations": 4}, "added_cations_1e14_per_cm2": {"Ca": 3.63}, "method": "Learned potentials made this structure. NEP89 quenched the two films, and PET-MAD relaxed them, and then, with every mass set to 25 u, melted the middle of the stack at 5000 K, held it at 3200 K for 4.5 ps, cooled it to 1400 K in 9 ps and then to 100 K, and relaxed it. r²SCAN at 500 eV (PAW, Γ point, dipole correction) then relaxed it for up to 12 steps, towards 0.12 eV/Å. Atoms tagged 0 stayed where the potentials put them, and those tagged 2 moved as one body. The undoped stacks' and crystalline oxides' values were calculated beforehand in the DFT code, with the same PAW files. A threshold shift is the vacuum step of a blank, which is the same stack with a layer of HfO₂, less this stack's. The blank's layer has as many cations as this one. What HSE06 adds to the blank is taken from a blank with eight. No cell was tested for whether bonds still join the silica to the hafnia.", "check_against_measurements": "At this dose the method failed its check. With La, Al and Y, mean shifts from the blank were 0.165 V off, where predicting no shift gives 0.166, though the three came out in the measured order. From the stack with no layer, which wasn't the check's zero, they were 0.05 V off. The measured values were interpolated or scaled from other doses, and the other elements and quantities are unchecked at this one. No measured shift was compared for Ca.", "limits": "There is no silicon channel, gate metal or fixed charge, and the layer was put at the interface by hand. The potentials have no explicit long-range electrostatics. PET-MAD's energies favour large dipoles more than r²SCAN's do, so it probably exaggerates differences between layers. The slab's free faces can set its gap. The melt's height is fixed by an assumed volume for each oxide, which the added thickness mostly repeats.", "note": "This is one small glass. Its step scatters from glass to glass by 0.6 to 1.2 V, depending on the layer, so only the mean of many is a prediction. A state's shares are as the DFT code divides it among the atoms, and another division would give other shares.", "zero_of_the_shifts": "The blank only adds HfO₂ to HfO₂, which should shift nothing, yet its vacuum step lies 0.21 ± 0.05 V from that of the stack with no layer, for an unknown cause. So the zero of these shifts is unsure by about that much, and those from the blank were mostly more negative than the measured ones.", "threshold_shift_of_all_cells_V": {"mean": -0.455, "standard_error": 0.08, "cells": 128, "mean_from_the_stack_with_no_layer": -0.241}, "r2SCAN": {"vacuum_step_hafnia_less_silica_eV": -1.013, "slab_gap_eV": 3.906, "highest_filled_state_shares": {"O": 0.95, "Si": 0.04, "Hf": 0.0, "Ca": 0.01}, "lowest_empty_state_shares": {"O": 0.44, "Si": 0.0, "Hf": 0.56, "Ca": 0.0}, "threshold_shift_V": -0.774, "largest_force_left_eV_per_angstrom": 0.074, "dopants": {"Ca": {"effective_coordination_number": 4.34, "oxygen_bond_angstrom": 2.287, "share_of_its_oxygens_on_Si": 0.75, "share_of_its_oxygens_on_Hf": 0.5}}, "Si_O_Si_bridges": 41, "oxygens_on_one_Si": 14, "O_O_bonds": 0}, "structure_from_the_learned_potentials": {"cell_angstrom": [10.5, 10.5, 28.0], "elements": "O O O O O Si Si O Si Si Si Si O O O O O O Si O O O Si O Si Si O Si Si O O O O O O Si O O O O Si O O O O Si Si Si O O O Si Si Si O O O O O O O Si O O O Si O O Si Si O O Hf O O O Hf Hf O O O O Hf O O Hf O O Hf O Hf O O O Hf O O O O O Hf Hf O O O O O O O Hf O O O O O O O Hf Hf Hf Hf O O O O O Hf O O Hf Hf O O Hf Hf O O Hf Hf O Hf Hf O O Ca Ca O Ca O O Ca O", "tags": "00011101110100101100001110110011101000110001010010101100001001111000111112211211212111211122221112222112222221121112112221112222221211211211122111111111", "positions_angstrom": [[0.65, 7.372, 8.826], [7.923, 1.244, 9.055], [8.606, 9.774, 6.042], [7.66, 1.045, 15.627], [1.15, 5.017, 10.623], [7.418, 6.856, 10.238], [7.054, 9.508, 6.484], [5.14, 6.374, 13.128], [8.436, 2.798, 9.386], [7.259, 4.153, 11.853], [3.577, 5.791, 7.416], [1.66, 8.691, 11.595], [9.646, 9.429, 8.349], [1.666, 3.479, 5.49], [8.739, 7.823, 10.329], [0.365, 2.667, 7.588], [0.162, 3.641, 12.562], [2.438, 7.395, 10.956], [6.63, 6.561, 7.22], [2.725, 1.775, 7.111], [2.504, 6.864, 6.817], [7.392, 6.573, 8.664], [7.268, 0.134, 14.307], [1.781, 2.384, 10.933], [9.724, 4.795, 13.33], [6.426, 0.661, 8.792], [5.847, 0.482, 10.245], [0.615, 3.539, 10.974], [10.016, 9.482, 6.781], [9.395, 3.806, 5.717], [9.894, 3.243, 9.941], [7.641, 5.446, 10.973], [4.906, 8.95, 12.655], [0.58, 0.2, 6.598], [3.592, 4.159, 18.221], [1.262, 1.297, 7.601], [8.175, 3.65, 8.03], [7.003, 2.709, 5.79], [7.558, 2.938, 10.789], [5.731, 3.96, 12.306], [0.353, 3.848, 6.441], [1.536, 0.612, 9.029], [5.041, 6.431, 7.508], [6.096, 7.519, 10.839], [3.737, 4.37, 6.671], [5.119, 9.647, 16.005], [5.783, 1.675, 6.1], [3.136, 2.977, 6.106], [10.239, 0.872, 11.205], [4.432, 2.27, 5.373], [6.31, 9.47, 14.962], [7.929, 3.869, 6.443], [2.54, 5.825, 10.421], [1.216, 0.831, 10.641], [6.676, 9.743, 8.057], [6.801, 7.912, 6.315], [5.627, 1.62, 7.734], [6.175, 0.134, 5.658], [2.307, 10.245, 11.403], [0.434, 5.36, 7.058], [0.163, 8.031, 6.364], [10.033, 8.347, 9.489], [0.343, 8.959, 10.698], [8.23, 4.144, 13.157], [10.01, 7.63, 15.187], [0.928, 6.899, 7.271], [2.892, 5.455, 8.848], [7.207, 5.324, 6.333], [5.86, 7.711, 12.495], [4.499, 4.96, 12.718], [3.64, 5.116, 11.353], [4.845, 6.065, 16.725], [9.43, 0.589, 16.82], [1.583, 0.161, 20.614], [10.328, 8.266, 22.625], [6.749, 6.813, 19.006], [9.351, 8.039, 13.4], [3.33, 1.578, 21.098], [0.416, 0.202, 18.087], [8.966, 5.996, 17.408], [6.832, 0.208, 22.569], [2.219, 2.975, 16.346], [10.328, 6.826, 21.101], [3.14, 9.274, 18.597], [10.309, 4.724, 14.86], [9.112, 4.039, 18.528], [5.079, 7.941, 20.811], [7.413, 7.678, 13.04], [1.194, 9.137, 18.876], [3.662, 9.051, 15.596], [5.08, 9.414, 22.199], [8.591, 5.412, 20.615], [3.33, 0.208, 22.571], [8.577, 7.938, 20.813], [1.884, 3.095, 18.325], [0.508, 4.635, 17.782], [9.848, 6.229, 12.683], [6.826, 8.267, 22.627], [5.079, 2.692, 20.807], [6.831, 5.457, 22.57], [5.08, 4.164, 22.198], [0.348, 6.136, 16.345], [10.28, 7.634, 19.111], [10.333, 5.457, 22.575], [3.33, 5.459, 22.572], [3.331, 8.268, 22.625], [8.591, 0.161, 20.615], [1.582, 5.411, 20.615], [10.332, 0.206, 22.572], [3.487, 7.566, 17.226], [8.732, 2.563, 17.201], [8.58, 2.689, 20.812], [3.633, 6.7, 18.993], [5.04, 0.709, 16.579], [3.63, 4.311, 13.923], [1.579, 7.939, 20.814], [1.406, 8.021, 17.142], [3.69, 4.407, 15.952], [3.328, 6.828, 21.1], [6.827, 6.828, 21.101], [1.58, 9.414, 22.2], [2.36, 6.019, 16.062], [6.957, 4.009, 18.391], [3.258, 1.531, 18.955], [5.085, 0.165, 20.614], [10.332, 3.017, 22.622], [8.58, 9.412, 22.2], [6.828, 3.018, 22.624], [1.583, 2.689, 20.811], [1.582, 4.163, 22.2], [8.438, 7.676, 18.321], [3.332, 3.017, 22.624], [6.427, 1.284, 18.794], [5.302, 5.278, 18.523], [6.829, 1.579, 21.099], [8.572, 9.328, 17.305], [5.338, 8.871, 17.444], [8.583, 4.163, 22.199], [4.688, 0.132, 18.566], [6.544, 0.97, 13.156], [6.647, 2.283, 17.051], [10.331, 1.576, 21.098], [5.081, 5.414, 20.613], [10.448, 2.633, 19.116], [8.034, 0.576, 11.484], [0.889, 2.625, 14.592], [8.62, 9.984, 13.639], [4.632, 0.436, 12.018], [1.028, 8.547, 13.069], [5.42, 3.479, 16.167], [1.427, 9.256, 15.164], [0.198, 0.671, 15.362]]}, "structure_after_r2SCAN": {"cell_angstrom": [10.5, 10.5, 28.0], "elements": "O O O O O Si Si O Si Si Si Si O O O O O O Si O O O Si O Si Si O Si Si O O O O O O Si O O O O Si O O O O Si Si Si O O O Si Si Si O O O O O O O Si O O O Si O O Si Si O O Hf O O O Hf Hf O O O O Hf O O Hf O O Hf O Hf O O O Hf O O O O O Hf Hf O O O O O O O Hf O O O O O O O Hf Hf Hf Hf O O O O O Hf O O Hf Hf O O Hf Hf O O Hf Hf O Hf Hf O O Ca Ca O Ca O O Ca O", "tags": "00011101110100101100001110110011101000110001010010101100001001111000111112211211212111211122221112222112222221121112112221112222221211211211122111111111", "positions_angstrom": [[0.65, 7.372, 8.826], [7.923, 1.244, 9.055], [8.606, 9.774, 6.042], [7.742, 1.102, 15.566], [1.161, 5.026, 10.621], [7.435, 6.845, 10.24], [7.054, 9.508, 6.484], [5.127, 6.398, 13.143], [8.439, 2.802, 9.387], [7.29, 4.158, 11.854], [3.577, 5.791, 7.416], [1.676, 8.703, 11.572], [9.646, 9.429, 8.349], [1.666, 3.479, 5.49], [8.741, 7.835, 10.329], [0.365, 2.667, 7.588], [0.184, 3.648, 12.548], [2.45, 7.408, 10.931], [6.63, 6.561, 7.22], [2.725, 1.775, 7.111], [2.504, 6.864, 6.817], [7.392, 6.573, 8.664], [7.334, 0.176, 14.265], [1.793, 2.395, 10.914], [9.756, 4.801, 13.323], [6.426, 0.661, 8.792], [5.846, 0.48, 10.24], [0.624, 3.546, 10.96], [10.016, 9.482, 6.781], [9.395, 3.806, 5.717], [9.9, 3.253, 9.932], [7.697, 5.437, 10.963], [4.954, 8.975, 12.634], [0.58, 0.2, 6.598], [3.669, 4.233, 18.169], [1.262, 1.297, 7.601], [8.175, 3.65, 8.03], [7.003, 2.709, 5.79], [7.565, 2.94, 10.786], [5.76, 4.0, 12.298], [0.353, 3.848, 6.441], [1.536, 0.612, 9.029], [5.041, 6.431, 7.508], [6.102, 7.477, 10.845], [3.737, 4.37, 6.671], [5.175, 9.716, 15.948], [5.783, 1.675, 6.1], [3.136, 2.977, 6.106], [10.256, 0.888, 11.197], [4.432, 2.27, 5.373], [6.376, 9.522, 14.922], [7.929, 3.869, 6.443], [2.551, 5.831, 10.416], [1.23, 0.843, 10.635], [6.676, 9.743, 8.057], [6.801, 7.912, 6.315], [5.627, 1.62, 7.734], [6.175, 0.134, 5.658], [2.318, 10.26, 11.397], [0.434, 5.36, 7.058], [0.163, 8.031, 6.364], [10.036, 8.348, 9.487], [0.355, 8.976, 10.684], [8.259, 4.149, 13.161], [10.044, 7.651, 15.155], [0.928, 6.899, 7.271], [2.892, 5.455, 8.848], [7.207, 5.324, 6.333], [5.882, 7.713, 12.496], [4.514, 4.978, 12.707], [3.66, 5.129, 11.34], [4.918, 6.121, 16.667], [9.506, 0.652, 16.78], [1.667, 0.223, 20.551], [10.411, 8.328, 22.561], [6.827, 6.875, 18.943], [9.379, 8.045, 13.38], [3.414, 1.64, 21.035], [0.485, 0.26, 18.048], [9.044, 6.044, 17.365], [6.916, 0.27, 22.506], [2.294, 3.021, 16.312], [10.412, 6.888, 21.038], [3.209, 9.347, 18.528], [10.369, 4.745, 14.839], [9.188, 4.094, 18.482], [5.163, 8.003, 20.748], [7.432, 7.672, 13.037], [1.276, 9.194, 18.818], [3.713, 9.136, 15.539], [5.164, 9.476, 22.136], [8.674, 5.475, 20.552], [3.413, 0.271, 22.508], [8.66, 8.001, 20.75], [1.968, 3.156, 18.289], [0.591, 4.694, 17.739], [9.867, 6.234, 12.667], [6.91, 8.329, 22.564], [5.163, 2.754, 20.744], [6.915, 5.519, 22.507], [5.164, 4.226, 22.135], [0.43, 6.175, 16.312], [10.356, 7.692, 19.046], [10.416, 5.52, 22.511], [3.414, 5.521, 22.509], [3.414, 8.331, 22.562], [8.675, 0.223, 20.552], [1.666, 5.473, 20.552], [10.416, 0.269, 22.509], [3.56, 7.621, 17.156], [8.82, 2.619, 17.151], [8.664, 2.752, 20.749], [3.717, 6.777, 18.927], [5.113, 0.778, 16.521], [3.638, 4.295, 13.886], [1.663, 8.001, 20.751], [1.472, 8.067, 17.083], [3.76, 4.456, 15.923], [3.412, 6.891, 21.037], [6.911, 6.89, 21.038], [1.664, 9.476, 22.137], [2.438, 6.073, 15.996], [7.037, 4.068, 18.326], [3.346, 1.597, 18.895], [5.168, 0.227, 20.551], [10.416, 3.079, 22.559], [8.664, 9.475, 22.137], [6.912, 3.08, 22.56], [1.666, 2.752, 20.748], [1.666, 4.225, 22.136], [8.516, 7.732, 18.252], [3.416, 3.079, 22.561], [6.512, 1.348, 18.729], [5.392, 5.35, 18.462], [6.913, 1.642, 21.036], [8.652, 9.382, 17.234], [5.404, 8.934, 17.379], [8.667, 4.225, 22.136], [4.768, 0.197, 18.506], [6.597, 1.0, 13.113], [6.735, 2.357, 16.99], [10.415, 1.638, 21.035], [5.165, 5.476, 20.55], [10.527, 2.696, 19.066], [8.059, 0.552, 11.448], [0.994, 2.665, 14.554], [8.665, 10.0, 13.584], [4.659, 0.464, 12.017], [1.047, 8.55, 13.043], [5.503, 3.545, 16.104], [1.465, 9.292, 15.121], [0.268, 0.722, 15.322]]}, "run_times": ["melt and quench of 2 cells with the learned potential PET-MAD, 64 runs (152 atoms): 1,801 to 5,402 s each on 4 vCPUs (AMD EPYC, Intel Xeon).", "r²SCAN relaxation, 128 runs (152 atoms): 85 to 883 s each on 16 vCPUs (AMD EPYC, Intel Xeon).", "HSE06 single point, 4 runs (152 atoms): 352 to 643 s each on 16 vCPUs (AMD EPYC, Intel Xeon)."]}